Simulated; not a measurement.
{"formula": "Co2Pt3", "space_group": "I4/mmm", "property": "orbital make-up of the electronic states", "method": {"name": "r²SCAN, with Löwdin's projections of the states", "program": "our DFT code", "known_error": "In our tests on 61 crystals, our DFT code and VASP agreed within 0.05 eV on a centre and 1 point on a share nine times in ten, but another choice of orbitals often changes a share by 10 to 60% of itself, and typically moves a centre by 0.1 eV, or by 0.3 for an early metal's d and 0.7 for a metal's p."}, "notes": ["Our DFT code projects the states on free atoms' orbitals, made orthogonal by Löwdin's method, and our own script averages over energy, so counts and shares are approximate.", "A shell's centre is the mean energy of the middle 80% of its filled states, over all its element's atoms, and its marks are the means around their 10% and 90% points. Its count includes its share of the bonds, so a formally empty shell has one too.", "Energies are from the Fermi level, and states are counted down to −12 eV. A shell may have gaps between its marks, so its centre is a mean and needn't be a level. Weight in a distant band can pull a mark far out, and the centre too.", "Densities of states are of both spins, and are converged to about 5%, except beside narrow peaks and in dips. Those at the Fermi level are averaged over about 0.1 eV, so beside a steep edge they take in its tail.", "The rest of the states lies in shells that aren't named, such as most elements' outer s, or in no orbital, as between the atoms. Most metals' empty p shells aren't projected on, so their neighbours' counts and shares take in part of that weight.", "These states are calculated without spin–orbit coupling, which would split Pt 5d.", "The remaining notes are on the crystal's structure and ground state.", "r²SCAN puts the magnetic metals Cr, Fe and Co too low in energy beside many of their compounds, so one that has been made can seem unstable, most of all where that element is among its competing phases.", "r²SCAN can give a metal moments that are too large, or that the real one lacks, and can choose the wrong order."], "structure": {"cell": {"a": 2.699, "c": 18.881}, "sites": [["Co", "4e", 0, 0, 0.4016], ["Pt", "2a", 0, 0, 0], ["Pt", "4e", 0, 0, 0.1936]], "relaxed_in": "r²SCAN", "starting_structure": "a calculated one from the Alexandria database"}, "values": {"filled_shells": {"Co 3d": {"electrons_per_atom": 7.6, "centre_eV": -2.83, "lower_mark_eV": -5.2, "upper_mark_eV": -0.7}, "Pt 5d": {"electrons_per_atom": 9.0, "centre_eV": -3.63, "lower_mark_eV": -6.1, "upper_mark_eV": -1.1}}, "states_at_the_fermi_level_per_eV_per_atom": 0.68, "mean_states_per_eV_per_atom_in_ranges_from_the_fermi_level": {"−1.5 to 0 eV": 1.22, "−0.3 to 0 eV": 0.77, "0 to 0.3 eV": 0.76, "0 to 1.5 eV": 0.84}, "shares_at_the_fermi_level_percent": {"Co 3d": 57, "Pt 5d": 31, "the rest": 12}, "states_at_the_fermi_level_per_eV_per_atom_of_its_element": {"Co 3d": 0.97, "Pt 5d": 0.35}}, "ground_state": {"method": "r²SCAN", "program": "our DFT code", "energy_above_hull_meV_per_atom": 1, "magnetic_order": "ferromagnetic"}, "notes_on_the_results": {"notes": ["Within 1.5 eV of the Fermi level the density of states, per eV and atom and averaged over about 0.1 eV, is highest (1.75) at the lower end of that range. Within 1.5 eV of the Fermi level it is lowest (0.48) at the upper end of that range."]}, "run_times": {"this_property": ["Our DFT code, r²SCAN single point with density of states (5 atoms, 13×13×13 k-mesh, 24×24×24 k-mesh for the density of states, spin-polarised): 30 s on 16 vCPUs (AMD EPYC)."]}}